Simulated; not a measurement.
{"fragment": "MoOCl3", "formula": "MoOCl3", "covered_by": "CO*, 12 in the cell, or 10.7 a nm²", "face": "Mo(110)", "about": "Part of a network of reactions for the thermal atomic layer deposition of Mo on itself. The slab was cut from the crystal at rev-vdW-DF2's lattice (a = 3.149 Å), and is 6.7 Å thick, with its lowest 50% of atoms held. In rev-vdW-DF2's tests of this slab with Cl, CO and an adatom, a finer k-mesh than the energies' moved an energy of adsorption by up to 0.03 eV (1.5%), a wider cell (where the site was the same) by 0.02 eV (0.8%), and more held layers by 0.02 eV (0.9%), where the percentages are of those energies' mean size. ", "method": "Plane-wave PAW DFT in our DFT code. rev-vdW-DF2 made the structures and vibrations, from starts that learned potentials proposed, and r²SCAN+rVV10, optB88-vdW and RPBE are single points on those structures. optB88-vdW is close kin to rev-vdW-DF2, so their agreement shows little. RPBE has no dispersion, so it binds large fragments too weakly, to the slab and to each other. A star marks what is adsorbed. Energies are electronic, with no zero-point energy unless they say so. PET-MAD ran with D3 dispersion. The slab is Mo64, with its lowest 32 atoms held, in a cell of 1.12 nm² by 27.5 Å, with a dipole correction. Its k-mesh is 2×2 shifted for structures and 3×3 for energies, which are extrapolated from a Gaussian smearing of 0.2 eV. Each energy had a search for lower electronic states. rev-vdW-DF2's also tested for a magnet, and the other methods have spin only where it found one. In a bond or a structure the slab's atoms are marked (s) and the layer's (l), and z is from the slab's highest atom under the layer alone. Atoms count as bonded within 1.22 times the sum of their covalent radii plus 0.1 Å, and hollows of different stacking aren't told apart. Wavenumbers are with the slab held still, so by the reduced mass the stretch of a bond to one of its atoms is too low, by up to about half where that atom is much the lighter. The layer is held still too, so the stretch of a heavy atom's bond to one of its light atoms can be several times too low. The layer's copies are spectators, and whatever the equation names is added to them. Every structure has that same count, which stay whole on the slab but are arranged anew, and its energy is taken against the layer alone, as its own search arranged it, which needn't be the lowest way. What is added can squeeze the spectators into the rest of a small cell, which can cost more than on a wide face at this coverage. Only a metal atom that is added, bare or in a complex, may bond to spectators, and not if one of its ligands is their like. Any other bond to one counts as another species, and so as another step. Whether such a layer would form, or last at a process's temperature, isn't tested here.", "the_layer_alone_in_rev-vdW-DF2": {"copies_by_their_bonds": {"C to 1 Mo": 8, "C to 3 Mo": 4}}, "known_errors": ["Against 9 binding energies of H, O and small molecules on Ru, Rh and Ir, derived from measurements, the mean absolute error was 0.33 eV (29% of the mean size) in rev-vdW-DF2, 0.49 (43%) in r²SCAN+rVV10, 0.33 (29%) in optB88-vdW and 0.29 (25%) in RPBE. In rev-vdW-DF2, all of them were too strong. RPBE's error is mostly that of NH₃ and two alkanes, which it binds too weakly or not at all. In rev-vdW-DF2, 7 differences between them of over 0.2 eV (0.61 on average) were 25% off, and 100% had the right sign. So rev-vdW-DF2 missed our pass mark (0.2 eV and 25%, with differences under 50% off and 85% right in sign). Trends between faces are barely tested. No measured case had a halogen, a precursor or a large ligand, or was on Mo or a compound.", "In all 26 whole reactions that were checked against tabulated enthalpies (of metal halides, carbonyls and RuO₄), all four methods put the way from the gaseous precursor to the film too far uphill, by a mean 1.6 to 1.9 eV a molecule (47% to 57% of the mean size). Their spread doesn't show this error, and how it's shared among the steps is unknown.", "That check is of clean faces. Among spectators only two values were checked, water's binding among O on Ru and CO's barrier to burning among O on Rh (with 0.44 of a layer, against the measured 0.5), and the mean absolute error was 0.18 eV (20% of the mean size) in rev-vdW-DF2, 0.33 (37%) in r²SCAN+rVV10, 0.18 (21%) in optB88-vdW and 0.27 (30%) in RPBE. These are too few for a pass.", "A lower arrangement may exist. A fragment that is no step's reactant has seldom had such a start.", "Of 161 random states and tops on covered faces, a search twice as long from another seed found one lower by over 0.1 eV for 29 (18%), by 1.12 eV at most, and only a higher one for 25. It found one for 1 of the 2 that had none.", "In 14 random cases with no spin in the narrower cells, VASP's r²SCAN+rVV10 gave the saddles' heights over their two ends within 0.008 eV of this program's on average (1.0% of their mean size), and 0.04 eV at worst."], "search": "The learned potential PET-MAD relaxed 56 starts, and then 32 changes to the lowest. The starts brought the free molecule down onto the layer or into a hole in it, or took its poses from the clean face, so a lower form may lie behind a barrier. Some were set aside, as it broke up (7 starts). Another learned potential relaxed the lowest again. DFT relaxed 6 of the proposed structures.", "reaction": "MoOCl3(g) → MoOCl3*", "its_energy_eV": {"covered": {"RPBE": 2.69, "signs": "differ, but only by RPBE's"}, "clean": {"rev-vdW-DF2": -5.36, "r²SCAN+rVV10": -5.81, "optB88-vdW": -5.28, "RPBE": -3.18}}, "rise_from_the_clean_face_eV": {"rev-vdW-DF2": 4.32, "r²SCAN+rVV10": 4.37, "optB88-vdW": 4.62, "RPBE": 5.87, "range": "1.55 eV, 32% of their mean size (0.30 eV without RPBE)", "signs": "agree"}, "entrance": "PET-MAD pressed the molecule through the layer onto the slab and lifted it off in several ways, and DFT relaxed only the highest point of the lowest one or two, with the height of its centre held and springs that keep its bonds from stretching far, which can raise it. A point whose layer then moved by over 0.8 Å is passed over, so the easiest way in may be lower. It lay 6.0 Å from the slab, and at -0.30 eV against the free molecule in rev-vdW-DF2. So no clear barrier over the gas was seen, but the potential may hide one further in.", "in_rev-vdW-DF2": {"bonded": "Mo to 3 Mo; Cl to 2 Mo (×2); O to 2 Mo; Mo to a spectator's O; Mo to a spectator's C", "bonded_on_the_clean_face": "Mo to 4 Mo; Cl to 3 Mo; Cl to 2 Mo (×2); O to 3 Mo", "bonds_to_the_slab_Å": {"Mo1–Mo(s)": [2.76, 2.86, 2.97], "Cl2–Mo(s)": [2.49, 2.73], "Cl4–Mo(s)": [2.54, 2.66], "O5–Mo(s)": [2.01, 2.12]}, "own_bonds_Å": {"Mo1–Cl2": 2.49, "Mo1–Cl3": 2.3, "Mo1–Cl4": 2.4, "Mo1–O5": 1.93}, "bader_charge_e": -0.74, "bader_charges_e": {"Mo1": 1.62, "Cl2": -0.46, "Cl3": -0.4, "Cl4": -0.46, "O5": -1.04}, "work_function_eV": {"the_layer_alone": 6.63, "with_it": 6.7}, "wavenumbers_cm-1": "66 73 136 156 160 182 211 215 228 272 317 327 375 438 578", "to_the_nearest_spectators_Å": ["Mo1–O(l) 2.03", "Mo1–C(l) 2.30", "Cl4–C(l) 2.83", "Cl2–C(l) 2.84"], "structure_Å": "Mo1 0.00 0.00 2.26; Cl2 2.33 0.88 2.20; Cl3 0.03 -0.33 4.54; Cl4 -1.81 -1.58 2.21; O5 0.96 -1.45 1.43; Mo(s) -0.57 -1.86 0.02; Mo(s) -1.50 0.71 -0.06; Mo(s) 1.25 0.84 -0.04; Mo(s) 3.95 0.71 0.00; Mo(s) -3.31 -1.85 0.03; Mo(s) 2.16 -1.92 -0.11; O(l) -0.37 1.96 2.61; C(l) -0.46 2.05 1.32; C(l) -4.60 -1.63 1.70; C(l) 2.29 3.68 1.76"}, "doubts": ["Some of these results are doubtful; see the notes after them."], "notes_on_the_results": {"doubts": ["In rev-vdW-DF2 1 of 6 starts of MoOCl3* didn't stay as they were. The lowest of those became MoOCl2* + Cl*, 0.36 eV below the given state, which may be short-lived.", "On PET-MAD 7 of 56 starts of MoOCl3* broke up, so it may split where it reaches the slab, as most of those starts put it in a ready hole in the layer. Its state is only the lowest that stayed whole.", "In rev-vdW-DF2 1 of 5 starts of MoOCl3* on the clean face didn't stay as they were. The lowest of those became MoOCl2* + Cl*, 0.23 eV below the given state, which may be short-lived.", "On PET-MAD 60 of 64 starts of MoOCl3* on the clean face broke up, so it may split as it lands. Its state is only the lowest that stayed whole."]}, "run_times": ["a search for a fragment's layers with the learned potential PET-MAD (104 atoms): 2,762 s on 16 vCPUs (AMD EPYC).", "anneals by molecular dynamics, and relaxations with a learned potential, and not DFT (88 atoms): 91 s on one shared H100.", "relaxations with a learned potential, and not DFT, 2 runs (88 to 93 atoms): 1 to 2 s each on one shared H100.", "rev-vdW-DF2 relaxation of a slab in our DFT code, 10 runs (88 to 93 atoms): 81 to 780 s each on 16 vCPUs (AMD EPYC, Intel Xeon).", "rev-vdW-DF2 single point on a slab in our DFT code, with a search for lower electronic states, 6 runs (88 to 93 atoms): 29 to 541 s each on 16 vCPUs (AMD EPYC, Intel Xeon).", "a search for a fragment's poses with the learned potential PET-MAD (69 atoms): 358 s on 16 vCPUs (AMD EPYC).", "a search for a fragment's poses among spectators with the learned potential PET-MAD (93 atoms): 712 s on 16 vCPUs (AMD EPYC).", "r²SCAN+rVV10 single point on a slab in our DFT code, with a search for lower electronic states, 3 runs (88 to 93 atoms): 245 to 4,341 s each on 16 vCPUs (Intel Xeon).", "optB88-vdW single point on a slab in our DFT code, with a search for lower electronic states, 3 runs (88 to 93 atoms): 84 to 462 s each on 16 vCPUs (AMD EPYC, Intel Xeon).", "RPBE single point on a slab in our DFT code, with a search for lower electronic states, 3 runs (88 to 93 atoms): 43 to 507 s each on 16 vCPUs (AMD EPYC, Intel Xeon).", "rev-vdW-DF2 force constants of an adsorbate by finite differences in our DFT code (93 atoms): 1,940 s on 16 vCPUs (Intel Xeon).", "rev-vdW-DF2 relaxation with a molecule's height held in our DFT code, with the learned potential PET-MAD choosing the steps, 2 runs (93 atoms): 346 to 990 s each on 16 vCPUs (AMD EPYC, Intel Xeon)."]}